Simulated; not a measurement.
{"fragment": "SiH2CH2CHCH2", "formula": "SiC3H7", "face": "PtSi(011)", "about": "Part of a network of reactions for the thermal atomic layer deposition of PtSi on itself. The slab was cut from the crystal at rev-vdW-DF2's lattice (a = 5.657, b = 3.626, c = 5.967 Å), and is 8.2 Å thick, with its lowest 50% of atoms held and Si outermost. In rev-vdW-DF2 it had the lowest surface energy of 37 endings of 9 low-index faces that aren't polar, each in its smallest cell, at chemical potentials midway between those of the film's equilibria with its two neighbouring solids. In rev-vdW-DF2's tests of this slab with Cl, CO and an adatom, a finer k-mesh than the energies' moved an energy of adsorption by up to 0.02 eV (1.4%), and more held layers by 0.11 eV (9.7%), where the percentages are of those energies' mean size.", "method": "Plane-wave PAW DFT. rev-vdW-DF2 made the structures and vibrations, from starts that learned potentials proposed, and r²SCAN+rVV10, optB88-vdW and RPBE are single points on those structures. optB88-vdW is close kin to rev-vdW-DF2, so their agreement shows little, and RPBE has no dispersion, so it binds large fragments too weakly. A star marks what is adsorbed. Each fragment is alone in its cell on a clean face, where a film that grows is crowded and rough. Energies are electronic, with no zero-point energy unless they say so. The slab is Pt48Si48, with its lowest 48 atoms held, in a cell of 1.58 nm² by 25 Å, with a dipole correction. Its k-mesh is 2×2 shifted for structures and 2×2 shifted for energies, which are extrapolated from a Gaussian smearing of 0.2 eV. Each energy had a search for lower electronic states. rev-vdW-DF2's also tested for a magnet, and the other methods have spin only where it found one. Free molecules and solids were relaxed in rev-vdW-DF2 too, in cells and meshes of their own, and each method has one cutoff for them and the slab. Atoms count as bonded within 1.22 times the sum of their covalent radii plus 0.1 Å, and hollows of different stacking aren't told apart. Wavenumbers are with the slab held still, so by the reduced mass the stretch of a bond to one of its atoms is too low, by up to about half where that atom is much the lighter.", "search": "The learned potential PET-MAD relaxed 112 starts, which were made by docking it at random sites. It then tried 64 changes to the lowest. Another learned potential relaxed 144 more starts. DFT relaxed 5 of the proposed structures.", "known_errors": ["Against 9 binding energies of H, O and small molecules on Ru, Rh and Ir, derived from measurements, the mean absolute error was 0.33 eV (29% of the mean size) in rev-vdW-DF2, 0.49 (43%) in r²SCAN+rVV10, 0.33 (29%) in optB88-vdW and 0.29 (25%) in RPBE. In rev-vdW-DF2, all of them were too strong. RPBE's error is mostly that of NH₃ and two alkanes, which it binds too weakly or not at all. In rev-vdW-DF2, 7 differences between them of over 0.2 eV (0.61 on average) were 25% off, and 100% had the right sign. So rev-vdW-DF2 missed our pass mark (0.2 eV and 25%, with differences under 50% off and 85% right in sign). Trends between faces are barely tested. No measured case had a halogen, a precursor or a large ligand, or was on Mo or a compound.", "A random 75 early fragments were searched again, about three times as hard and from another seed. In rev-vdW-DF2 that found a state over 0.1 eV lower (3% of a mean formation energy) in 6 of them, by at most 0.8 eV. The larger ones among them had had about 50 to 65 starts on PET-MAD, where later ones have 112."], "first_starts_that_became_something_else_on_PET-MAD": {"SiHCH2CHCH2* + H*": 4, "[CH2]1[CH]2[CH2][SiH2]12*": 1, "CH2CHCH2* + SiH2*": 1, "cyclo[CH(CH2)CH2SiH2]*": 1}, "formation_energy_eV": {"reaction": "3 CH4(g) + SiH4(g) → SiH2CH2CHCH2* + 4.5 H2(g)", "rev-vdW-DF2": 1.01, "r²SCAN+rVV10": 1.06, "optB88-vdW": 1.05, "RPBE": 2.38, "range": "1.37 eV, 100% of their mean size (0.05 eV without RPBE)", "signs": "agree"}, "in_rev-vdW-DF2": {"bonded": "C to 1 Si (×2); Si to 1 Pt", "bonds_to_the_slab_Å": {"C1–Si(s)": [1.95], "C4–Si(s)": [1.95], "Si9–Pt(s)": [2.45]}, "own_bonds_Å": {"C1–C4": 1.57, "C4–C6": 1.54, "C6–Si9": 1.92, "Si9–H10": 1.5, "Si9–H11": 1.51}, "bader_charge_e": -0.82, "bader_charges_e": {"C1": -0.62, "C4": -0.57, "C6": -0.64, "Si9": 2.24}, "work_function_eV": {"clean": 5.07, "with_it": 4.69}, "d_band_centre_of_the_bonded_atoms_when_clean_eV": -3.52, "largest_move_of_a_slab_atom_Å": 0.26, "poses_and_their_eV_above_it_on_the_structures_mesh": [["C to 1 Si (×2); Si to 1 Pt", 0.0], ["C to 1 Si (×2); Si to 1 Pt", 0.06], ["C to 1 Si (×2); Si to 1 Pt", 0.16], ["C to 1 Si (×2); Si to 1 Si", 0.18], ["C to 1 Si; C to 1 Pt; Si to 1 Si", 0.38]], "structure_Å": "C1 0.00 0.00 1.70; H2 -0.67 -0.31 2.52; H3 0.98 -0.48 1.88; C4 0.17 1.56 1.72; H5 -0.76 2.00 2.12; C6 1.39 2.04 2.53; H7 1.47 1.50 3.49; H8 1.27 3.11 2.78; Si9 3.05 1.89 1.57; H10 4.10 2.64 2.33; H11 3.47 0.45 1.57; Si(s) -0.65 -0.70 0.00; Si(s) 0.40 2.29 -0.07; Pt(s) 2.75 2.70 -0.72"}, "run_times": ["a search for a fragment's poses with the learned potential PET-MAD (107 atoms): 606 s on 16 vCPUs (AMD EPYC).", "relaxations with a learned potential, and not DFT (107 atoms): 24 s on one shared H100.", "rev-vdW-DF2 relaxation of a slab, 6 runs (96 to 107 atoms): 43 to 211 s each on 16 vCPUs (AMD EPYC, Intel Xeon).", "rev-vdW-DF2 single point on a slab, with a search for lower electronic states, 3 runs (96 to 107 atoms): 25 to 295 s each on 16 vCPUs (AMD EPYC).", "r²SCAN+rVV10 single point on a slab, with a search for lower electronic states, 2 runs (96 to 107 atoms): 137 to 148 s each on 16 vCPUs (AMD EPYC).", "optB88-vdW single point on a slab, with a search for lower electronic states, 2 runs (96 to 107 atoms): 36 to 42 s each on 16 vCPUs (AMD EPYC).", "RPBE single point on a slab, with a search for lower electronic states, 2 runs (96 to 107 atoms): 25 to 40 s each on 16 vCPUs (AMD EPYC).", "rev-vdW-DF2 force constants of an adsorbate by finite differences in the DFT code, 2 runs (107 atoms): 801 to 862 s each on 16 vCPUs (AMD EPYC)."]}